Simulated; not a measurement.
{"formula": "PtAl2Br8", "space_group": "C2/m", "property": "band gap", "method": {"name": "HSE06, without phonons or spin–orbit coupling, but for the values that name the coupling", "program": "dft", "known_error": ""}, "notes": ["The change that spin–orbit coupling makes to the gap is from HSE06 made self-consistent with it.", "Coordinates of k are in the reciprocal axes of the conventional cell."], "caution": "The crystal's structure or ground state is in some doubt; see the notes after the results.", "values": {"band_gap_eV": 3.26, "gap_type": "indirect", "valence_top_at": "Γ", "conduction_bottom_at": "zone-boundary point k = (0.5, 0.5, 0)", "least_direct_gap_eV": 3.34, "least_direct_gap_at": "zone-boundary point k = (0.5, 0.5, 0)", "band_gap_with_spin_orbit_eV": 3.15, "gap_type_with_spin_orbit": "direct, or nearly so", "least_direct_gap_with_spin_orbit_eV": 3.15}, "structure": {"cell": {"a": 12.527, "b": 7.669, "c": 7.199, "beta": 95.35}, "sites": [["Pt", "2a", 0, 0, 0], ["Al", "4i", 0.2133, 0, 0.3275], ["Br", "4i", 0.1645, 0, 0.6227], ["Br", "4i", 0.3906, 0, 0.3022], ["Br", "8j", 0.1204, 0.2231, 0.1453]], "relaxed_in": "r²SCAN+rVV10", "starting_structure": "a calculated one, made by putting other elements into a structure from the Materials Project or the Crystallography Open Database and relaxing it with the learned potential PET-OMat"}, "ground_state": {"method": "r²SCAN+rVV10", "program": "dft", "energy_above_hull_meV_per_atom": 33, "band_gap_eV": 2.18, "band_gap_with_spin_orbit_eV": 1.97, "magnetic_order": "none"}, "notes_on_the_results": {"notes": ["The remaining notes are on the crystal's structure and ground state.", "The crystal's relaxation moved far from the starting structure."]}, "run_times": {"this_property": ["HSE06 single point with band energies, 2 runs (11 atoms): 10 s (18 k-points, bands at 2 k-points) and 22 s (36 k-points, bands at 4 k-points) on 16 vCPUs (Intel Xeon).", "HSE06+SOC single point with band energies (11 atoms, 18 k-points, bands at 2 k-points): 1.7 min on 16 vCPUs (Intel Xeon).", "Together these used 36 vCPU-minutes."]}}